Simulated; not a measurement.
{"formula": "Hf2RuAu3", "space_group": "P4mm", "property": "Mössbauer parameters", "of": {"nucleus": "197Au"}, "method": {"name": "r²SCAN", "program": "dft", "known_error": "Those of linear gold(I) were 11 to 38% too small, and those of square-planar gold(III) up to 1.9 mm/s off, most of all where the measured one is near zero."}, "notes": ["Spin–orbit coupling is left out, which can move the gradients at and beside Hf and Au. In our tests it moved some heavy elements' by next to nothing, and Bi's in Bi₂Se₃ by over half.", "The line was fitted to shifts from −1.47 to +2.45 mm/s, so one outside that range may be further off."], "structure": {"cell": {"a": 3.492, "c": 8.739}, "sites": [["Hf", "1a", 0, 0, 0], ["Hf", "1b", 0.5, 0.5, 0.4775], ["Ru", "1a", 0, 0, 0.3264], ["Au", "1a", 0, 0, 0.6557], ["Au", "1b", 0.5, 0.5, 0.1538], ["Au", "1b", 0.5, 0.5, 0.828]], "relaxed_in": "r²SCAN", "starting_structure": "a calculated one from the Open Quantum Materials Database"}, "values": {"sites": {"Au1": {"isomer_shift_mm_per_s": null, "quadrupole_splitting_mm_per_s": -2.2, "Vzz_1e21_V_per_m2": -20.8, "asymmetry": 0, "Vzz_axis": "along c (along its bonds to Hf and Ru)"}, "Au2": {"isomer_shift_mm_per_s": null, "quadrupole_splitting_mm_per_s": -1.29, "Vzz_1e21_V_per_m2": -12.1, "asymmetry": 0, "Vzz_axis": "along c (along its bonds to Au and Hf)"}, "Au3": {"isomer_shift_mm_per_s": null, "quadrupole_splitting_mm_per_s": -1.59, "Vzz_1e21_V_per_m2": -15.0, "asymmetry": 0, "Vzz_axis": "along c (along its bonds to Au and Hf)"}}}, "ground_state": {"method": "r²SCAN", "program": "dft", "energy_above_hull_meV_per_atom": 56, "magnetic_order": "none"}, "notes_on_the_results": {"notes": ["The parameters are for atoms at rest. Velocities are for the γ ray of 77.3 keV. The splitting has the sign of eQVzz, for the ground level's tabulated quadrupole moment Q of +547 mb (Stone, IAEA, INDC(NDS)-0833, 2021). A site's number counts its element's sites in the structure's order.", "At Au1 the isomer shift comes out as +4.02 mm/s.", "At Au2 the isomer shift comes out as +4.72 mm/s.", "At Au3 the isomer shift comes out as +4.13 mm/s.", "By Löwdin's projections in the DFT code, Au1's d orbitals hold 9.59 electrons, and dxy + dx²−y² − (dxz + dyz)/2 − dz² is +0.03, with z along the axis of Vzz; Au2's d orbitals hold 9.49 electrons, and dxy + dx²−y² − (dxz + dyz)/2 − dz² is +0.03, with z along the axis of Vzz; Au3's d orbitals hold 9.57 electrons, and dxy + dx²−y² − (dxz + dyz)/2 − dz² is +0.02, with z along the axis of Vzz. These counts move charge from anions to cations, so they compare only between sites with like neighbours, and to about 0.03 electron. A positive imbalance makes Vzz more positive, but uneven p orbitals, which aren't counted, often outweigh it.", "The isomer shift is against a source in Pt, from the density at the nucleus by a straight line that is fitted to the measured shifts of 12 sites. It misses those by nearly a fifth of their range, so the shift isn't given as a value."]}, "run_times": {"this_property": ["r²SCAN single point with electric field gradients (6 atoms, 3,888 k-points): 1.9 min on 4 vCPUs (Intel Xeon).", "r²SCAN single point with electric field gradients on a coarser k-mesh as a check (6 atoms, 1,620 k-points): 93 s on 4 vCPUs (Intel Xeon).", "r²SCAN single point (6 atoms, 784 k-points): 44 s on 4 vCPUs (AMD EPYC).", "Together these used 17 vCPU-minutes."]}}